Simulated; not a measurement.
{"series": "OH* → H* + O* on Ru(10-15)", "what_changes": "the layer that covers the face", "about": "These values are gathered from the members' own records, and the series may have further members that aren't given here. A pair of members is compared in the methods that have both. The methods disagree on it if two put it in opposite orders, each by more than any stated margin, and it's otherwise too close to tell if one is within that margin. Signs are counted likewise. A percentage is null where the mean size is within the margin. Agreement between methods doesn't show that they're right.", "quantities": [{"quantity": "the top above the reactants, in eV", "methods_and_checks": ["Plane-wave PAW DFT. rev-vdW-DF2 made the structures and vibrations, from starts that learned potentials proposed, and r²SCAN+rVV10, optB88-vdW and RPBE are single points on those structures. optB88-vdW is close kin to rev-vdW-DF2, so their agreement shows little. RPBE has no dispersion, so it binds large fragments too weakly, to the slab and to each other. A star marks what is adsorbed. Energies are electronic, with no zero-point energy unless they say so. PET-MAD ran with D3 dispersion. A covered cell keeps its whole layer, and no barrier to getting through that is counted. Against 15 barriers of small molecules on Ru, Rh, Ir and NiAl, derived from measurements (three are those of functionals that match molecular beams, one of them RPBE), the mean absolute error was 0.41 eV (46% of the mean size) in rev-vdW-DF2, 0.50 (55%) in r²SCAN+rVV10, 0.35 (39%) in optB88-vdW and 0.16 (18%) in RPBE. On average rev-vdW-DF2 put the 7 from the gas 0.56 eV (77%) too low, the 5 splittings on the surface 0.29 eV (31%) too low and the 3 recombinations 0.28 eV (22%) too high. In rev-vdW-DF2, 29 differences between them of over 0.2 eV (0.87 on average) were 58% off, and 86% had the right sign. So rev-vdW-DF2 missed our pass mark (0.2 eV and 25%, with differences under 50% off and 85% right in sign). RPBE met it. Trends between faces are barely tested. No measured case had a halogen, a precursor or a large ligand, or was on Mo or a silicide. That check is of clean faces. Among spectators only two values were checked, water's binding among O on Ru and CO's barrier to burning among O on Rh (with 0.44 of a layer, against the measured 0.5), and the mean absolute error was 0.18 eV (20% of the mean size) in rev-vdW-DF2, 0.33 (37%) in r²SCAN+rVV10, 0.18 (21%) in optB88-vdW and 0.27 (30%) in RPBE. These are too few for a pass."], "members": [{"member": "none", "rev-vdW-DF2": 0.87, "r²SCAN+rVV10": 0.95, "optB88-vdW": 0.94, "RPBE": 1.01}, {"member": "O*, 12 in the cell, or 8.9 a nm²", "note": "Its own record lists doubts. ", "r²SCAN+rVV10": 1.48, "optB88-vdW": 1.33, "RPBE": 1.44}]}]}